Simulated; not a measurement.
{"formula": "MoNi4Pd3", "space_group": "I4/mmm", "property": "optical response and colour of a metal", "method": {"name": "r²SCAN", "program": "dft", "known_error": "In our tests on 21 metals, its reflectance near 633 nm missed the measured one by 4 percentage points in the median, but by 19 to 28 in copper, TiN and AuAl₂, and in an earlier test by 38 in VN."}, "notes": ["The spectrum is that of independent particles, without local fields or spin–orbit coupling. The free electrons' damping isn't calculated, but taken as 0.1 eV. The transitions between bands are smeared by 0.1 eV, and their lifetimes, which would smooth peaks and dips, are left out.", "A reflectance is a flat surface's at normal incidence, and the colour is that of its mirror reflection in daylight. They and ε are means over polarisations. The film is free-standing and has that mean ε, and the sunlight is AM1.5G. The sphere is far smaller than the wavelength, and a value for a range is a mean over photon energy.", "The lowest plasmon is taken as the first energy at which ε₁ rises through zero with an ε₂ under 2, or under 5 if that zero is sharp."], "structure": {"cell": {"a": 3.807, "c": 14.049}, "sites": [["Mo", "2a", 0, 0, 0], ["Ni", "8g", 0, 0.5, 0.1206], ["Pd", "2b", 0, 0, 0.5], ["Pd", "4e", 0, 0, 0.2516]], "relaxed_in": "r²SCAN", "starting_structure": "a calculated one from the Alexandria database"}, "values": {"unscreened_plasma_energy_of_free_electrons_eV": 3.72, "least_unscreened_plasma_energy_over_polarisations_eV": 3.37, "polarisation_of_plasmon_and_onset": "across c", "lowest_plasmon_eV": null, "interband_onset_eV": null, "reflectance_percent": {"450 nm": 71, "550 nm": 71, "633 nm": 70, "650 nm": 69}, "permittivity_at_633_nm": {"ε1": -14, "ε2": 35}, "interband_ε2": {"0.5 eV": 127, "0.75 eV": 104, "1 eV": 88, "1.25 eV": 62, "1.5 eV": 41, "2 eV": 35, "3 eV": 14, "5 eV": 5.8}, "plasmonic_quality_−ε1/ε2_at_633_nm": 0.38, "colour_CIELAB": {"L*": 87, "a*": -1, "b*": 0, "C*": 1}, "sunlight_absorbed_by_an_opaque_piece_percent": 28, "daylight_through_a_10_nm_film_percent": 12, "width_of_hyperbolic_range_eV": 0.0, "absorption_of_a_small_sphere_in_water_um2_per_um3": {"400 to 700 nm": 10, "700 to 1350 nm": 2.6}, "mean_interband_ε2_from_800_to_2500_nm": 82}, "ground_state": {"method": "r²SCAN", "program": "dft", "energy_above_hull_meV_per_atom": 97, "magnetic_order": "none"}, "notes_on_the_results": {"notes": ["The free electrons' plasma energy is 3.72 eV (3.9 across c and 3.4 along c). The plasmon is given for light polarised across c, where the crystal conducts best. That polarisation's ε₁ first rises through zero at 8.56 eV, but with an ε₂ of 2.0 that is too damped to count as a plasmon. With such a loss a zero counts only if its width is under a fifth of its energy, and this one's width is 3.07 eV. That polarisation has no plasmon up to 24 eV.", "For light polarised across c, the ε₂ of the transitions between bands is already over 1 at 0.3 eV, the lowest energy that is looked at, so no onset is given.", "The absorption of a small sphere of it in water has no strong, clear peak between 0.5 and 5 eV, but rises to 93 μm² per μm³ by 5 eV. The sphere's plasmon needs ε₁ near −3.5 and a small ε₂.", "From 0.39 eV to 1.05 eV, ε₁ is negative for one polarisation and positive for another. But to count as hyperbolic it has to be larger in size than ε₂ in both, and no such range is 0.05 eV wide. Within that stretch it comes nearest at 0.88 eV, where ε is −20 + 101i across c and 20 + 99i along c."]}, "run_times": {"this_property": ["r²SCAN single point with independent-particle optics (8 atoms, 576 k-points, 144 bands, k·p interpolation between the k-points): 86 s on 4 vCPUs (AMD EPYC)."]}}